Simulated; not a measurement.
{"material": "Ba5Al5Pb", "space_group": "P-6m2 (187)", "method": "Plane-wave PAW DFT in our DFT code, on a perfect, fully ordered crystal, which may really be disordered, or stable only at another pressure or temperature. The main method, r²SCAN, relaxed it at 0 K within its space group, and searched its primitive cell for a lower electronic or magnetic state. Its Fermi surface is in r²SCAN, PBEsol, LAK (the meta-GGA of Lebeda, Aschebrock and Kümmel), HSE06 and r²SCAN with spin–orbit coupling, all from that structure and any moments, with no further search. Spin–orbit coupling is left out unless it's named. The interpolated bands were cut into sheets at a row of energies, for a thermal mean at 295 K, and Chambers's formula was summed over the electrons' semiclassical orbits on them, without magnetic breakdown. Except in any section on phonons, the scattering isn't calculated. Every state is assumed to have either the same mean free path λ or the same relaxation time, whose size then cancels from the weak-field Hall coefficient. In r²SCAN with spin–orbit coupling the sheets are the program's coarser ones, since the run with the usual ones failed. The Hall tensors for assumed scattering in r²SCAN with spin–orbit coupling, at 295 K, and any bands' parts of them, come instead from further runs, in which our own code summed the weak-field limit of Chambers's formula over the sheets' triangles, with no orbits. Those sheets were cut at the usual accuracy, though in r²SCAN with spin–orbit coupling without the program's optional refinement.", "definitions": "The Hall tensor R is that of E = (R B) × J, and is negative for electrons. Its mean is a third of its trace. The Hall density is 1/|eR|, from that mean, and counts the carriers only for a single round pocket. ρλ is the resistivity times an equal path, and its mean is that of the mean conductivity. The Hall mobility is the size of the mean R over the mean resistivity, so in an anisotropic metal it mixes directions. It's left out where the anisotropy is extreme, or puts it above the mobility for every choice of axes. The ballistic conductance is per area of the named plane. x lies along a, y in the plane of a and b, and z at right angles to both.", "tests": "Our tests, as shares of a Hall tensor's largest component (or of 0.5e-10 m³/C, if that is more), for assumed scattering: in the main method, finer meshes and sheets moved about 4,000 metals' tensors at 0 K by a median 0.3%, about one in 100 by over 10%, and the worst by 56%. Our own sum over the triangles stands in for the orbits where the usual sheets failed, where ρλ differs over tenfold between directions, or where the tensors at 0 and 295 K lie very far apart. In PBEsol, VASP with BoltzTraP2 repeated 131 cells of up to 8 atoms within a median 2.5% for equal paths and 5% for equal times, though a tenth were over about 20% off, and the worst 73%. The finer settings moved the mean transverse magnetoresistance at 100 T nm by a median 0.3% of itself and up to 20%, where it's over 0.001%. HSE06's k-mesh is twice as coarse as the others', and neither it nor the phonons' meshes were tested.", "lab_check": "Our Hall coefficients missed their lab check, which was fixed beforehand for equal paths. In 15 nonmagnetic compounds at room temperature, two of them silicides and none an aluminide, the main method's differed from the measured ones by a median 59%, with one sign wrong, and 5 of 14 elements' signs were wrong too. For equal times the compounds' differed by 57%, with no sign wrong. With the phonons' own scattering they differed by 39%, with no sign wrong, in the 14 that gave a value. Most of the measurements are of films or were read off figures, and three doubtful ones were left out. Other studies of three of our worst misses, which we looked for only afterwards, differ from those used by up to tenfold and lie nearer to ours, so these figures may overstate our errors up to twofold.", "with_the_phonons'_scattering": "Its phonons weren't calculated, so its stability is unchecked too.", "Hall_coefficient_at_295_K_for_assumed_scattering_1e-10_m3_C": {"r²SCAN": {"equal_mean_free_paths": {"field along a": 12.2, "field along c": -2.29, "mean": 7.35}, "equal_relaxation_times": {"field along a": 8.99, "field along c": -13.7, "mean": 1.44}}, "PBEsol": {"equal_mean_free_paths": {"field along a": 14.8, "field along c": 5.41, "mean": 11.7}, "equal_relaxation_times": {"field along a": 11.9, "field along c": -11.5, "mean": 4.08}}, "LAK": {"equal_mean_free_paths": {"field along a": 14.1, "field along c": -2.49, "mean": 8.54}, "equal_relaxation_times": {"field along a": 9.85, "field along c": -13.4, "mean": 2.1}}, "HSE06": {"equal_mean_free_paths": {"field along a": 11.7, "field along c": -3.72, "mean": 6.59}, "equal_relaxation_times": {"field along a": 9.48, "field along c": -13.9, "mean": 1.69}}, "r²SCAN with spin–orbit coupling": {"equal_mean_free_paths": {"field along a": 11.7, "field along c": -5.36, "mean": 6.02}, "equal_relaxation_times": {"field along a": 8.88, "field along c": -15.9, "mean": 0.626}}}, "its_mean_for_equal_paths": {"sign": "All 5 methods with a value have it positive, though they share that assumption.", "range_across_methods_1e-10_m3_C": 5.68, "as_percent_of_their_mean_size": 71.0}, "from_that_mean": {"r²SCAN": {"sign": "as of holes", "Hall_density_1e22_per_cm3": 0.849, "Hall_density_per_atom": 0.279, "Hall_mobility_for_each_nm_of_path_cm2_V_s": 1.58}, "PBEsol": {"sign": "as of holes", "Hall_density_1e22_per_cm3": 0.535, "Hall_density_per_atom": 0.176, "Hall_mobility_for_each_nm_of_path_cm2_V_s": 2.82}, "LAK": {"sign": "as of holes", "Hall_density_1e22_per_cm3": 0.731, "Hall_density_per_atom": 0.24, "Hall_mobility_for_each_nm_of_path_cm2_V_s": 1.77}, "HSE06": {"sign": "as of holes", "Hall_density_1e22_per_cm3": 0.947, "Hall_density_per_atom": 0.311, "Hall_mobility_for_each_nm_of_path_cm2_V_s": 1.35}, "r²SCAN with spin–orbit coupling": {"sign": "as of holes", "Hall_density_1e22_per_cm3": 1.04, "Hall_density_per_atom": 0.341, "Hall_mobility_for_each_nm_of_path_cm2_V_s": 1.29}}, "by_band_in_r²SCAN_for_equal_paths": {"about": "The bands near the Fermi level, upwards in energy, but for those with next to no part. Two that a screw axis sticks together on a face of the zone count as one.", "bands": [{"percent_of_the_conductivity": 0.0, "part_of_the_mean_Hall_coefficient_1e-10_m3_C": 0.006}, {"percent_of_the_conductivity": 8.6, "part_of_the_mean_Hall_coefficient_1e-10_m3_C": 5.87}, {"percent_of_the_conductivity": 91.4, "part_of_the_mean_Hall_coefficient_1e-10_m3_C": 1.47}]}, "magnetoresistance": {"about": "The rise of the resistivity in a field, in % and to no finer than 0.001, for equal paths. It depends only on the field times the path. A mean is over fields and currents along x, y and z. These values have no lab check.", "transverse_mean": {"r²SCAN": {"100 T nm": 1.3, "1000 T nm": 31.0}, "PBEsol": {"100 T nm": 1.8, "1000 T nm": 38.0}, "LAK": {"100 T nm": 1.0, "1000 T nm": 28.0}, "HSE06": {"100 T nm": 1.1, "1000 T nm": 28.0}, "r²SCAN with spin–orbit coupling": {"100 T nm": 1.4, "1000 T nm": 33.0}}, "longitudinal_mean": {"r²SCAN": {"100 T nm": 0.29, "1000 T nm": 4.2}, "PBEsol": {"100 T nm": 0.61, "1000 T nm": 10.0}, "LAK": {"100 T nm": 0.18, "1000 T nm": 3.1}, "HSE06": {"100 T nm": 0.18, "1000 T nm": 2.9}, "r²SCAN with spin–orbit coupling": {"100 T nm": 0.35, "1000 T nm": 5.7}}, "in_r²SCAN_at_100_T_nm": {"field along x": {"current along x": 0.33, "current along y": 0.95, "current along z": 1.4}, "field along y": {"current along x": 0.94, "current along y": 0.38, "current along z": 1.4}, "field along z": {"current along x": 1.5, "current along y": 1.5, "current along z": 0.15}}}, "Fermi_surface": {"r²SCAN": {"rho_lambda_1e-16_ohm_m2": {"along a": 44.2, "along c": 51.9, "mean": 46.5}, "mean_speed_1e5_m_s": 5.11, "ballistic_conductance_1e15_S_m2": {"(0001)": 0.126, "(10-10)": 0.153, "(11-20)": 0.161, "(10-11)": 0.163}}, "PBEsol": {"rho_lambda_1e-16_ohm_m2": {"along a": 44.7, "along c": 36.3, "mean": 41.5}, "mean_speed_1e5_m_s": 4.47, "ballistic_conductance_1e15_S_m2": {"(0001)": 0.176, "(10-10)": 0.159, "(11-20)": 0.166, "(10-11)": 0.178}}, "LAK": {"rho_lambda_1e-16_ohm_m2": {"along a": 45.3, "along c": 56.0, "mean": 48.4}, "mean_speed_1e5_m_s": 5.18, "ballistic_conductance_1e15_S_m2": {"(0001)": 0.117, "(10-10)": 0.148, "(11-20)": 0.156, "(10-11)": 0.158}}, "HSE06": {"rho_lambda_1e-16_ohm_m2": {"along a": 45.9, "along c": 56.5, "mean": 49.0}, "mean_speed_1e5_m_s": 5.8, "ballistic_conductance_1e15_S_m2": {"(0001)": 0.115, "(10-10)": 0.146, "(11-20)": 0.153, "(10-11)": 0.156}}, "r²SCAN with spin–orbit coupling": {"rho_lambda_1e-16_ohm_m2": {"along a": 45.6, "along c": 49.3, "mean": 46.8}, "mean_speed_1e5_m_s": 4.66, "ballistic_conductance_1e15_S_m2": {"(0001)": 0.132, "(10-10)": 0.15, "(11-20)": 0.157, "(10-11)": 0.162}}}, "at_0_K": {"Hall_coefficient_1e-10_m3_C": {"r²SCAN": {"equal_mean_free_paths": {"field along a": 12.2, "field along c": -0.534, "mean": 7.96}, "equal_relaxation_times": {"field along a": 8.66, "field along c": -13.3, "mean": 1.35}}, "PBEsol": {"equal_mean_free_paths": {"field along a": 10.9, "field along c": 7.64, "mean": 9.82}, "equal_relaxation_times": {"field along a": 10.7, "field along c": -11.2, "mean": 3.38}}, "LAK": {"equal_mean_free_paths": {"field along a": 15.7, "field along c": -2.65, "mean": 9.57}, "equal_relaxation_times": {"field along a": 9.86, "field along c": -13.8, "mean": 1.98}}, "HSE06": {"equal_mean_free_paths": {"field along a": 13.2, "field along c": -4.68, "mean": 7.26}, "equal_relaxation_times": {"field along a": 9.31, "field along c": -14.4, "mean": 1.39}}, "r²SCAN with spin–orbit coupling": {"equal_mean_free_paths": {"field along a": 10.9, "field along c": -0.707, "mean": 7.05}, "equal_relaxation_times": {"field along a": 8.34, "field along c": -15.1, "mean": 0.511}}}, "largest_change_of_a_component_with_finer_meshes_and_sheets_in_r²SCAN": {"equal_mean_free_paths": {"1e-10_m3_C": 0.13, "percent_of_the_largest_component": 1.1}, "equal_relaxation_times": {"1e-10_m3_C": 0.056, "percent_of_the_largest_component": 0.4}}}, "copper_calculated_likewise": {"Hall_coefficient_at_295_K_1e-10_m3_C": {"with_the_phonons'_scattering": {"r²SCAN": -0.399, "PBEsol": -0.389, "RPBE": -0.477}, "equal_mean_free_paths": {"r²SCAN": -0.357, "PBEsol": -0.358, "LAK": -0.35, "HSE06": -0.375}, "equal_relaxation_times": {"r²SCAN": -0.452, "PBEsol": -0.453, "LAK": -0.444, "HSE06": -0.472}}, "transverse_magnetoresistance_at_100_T_nm_percent": {"r²SCAN": 0.027, "PBEsol": 0.027, "LAK": 0.027, "HSE06": 0.028}}, "structure_in_r²SCAN": {"conventional_cell": {"lengths_A": [6.098, 6.098, 11.2261], "angles_deg": [90.0, 90.0, 120.0]}, "primitive_vectors_A": [[6.098, 0.0, 0.0], [-3.049, 5.281, 0.0], [0.0, 0.0, 11.2261]], "fractional_sites": [["Ba", 0.0, 0.0, 0.0], ["Ba", 0.3333, 0.6667, 0.3285], ["Ba", 0.3333, 0.6667, 0.6715], ["Ba", 0.6667, 0.3333, 0.2035], ["Ba", 0.6667, 0.3333, 0.7965], ["Al", 0.0, 0.0, 0.3275], ["Al", 0.0, 0.0, 0.6725], ["Al", 0.8201, 0.1799, 0.5], ["Al", 0.8201, 0.6401, 0.5], ["Al", 0.3599, 0.1799, 0.5], ["Pb", 0.3333, 0.6667, 0.0]]}, "run_times": ["r²SCAN relaxation of the crystal, with a search for lower electronic states, in our DFT code (11 atoms): 104 s on 32 vCPUs (AMD EPYC).", "r²SCAN Fermi sheets at 295 K, with their orbits in a magnetic field, in our DFT code (11 atoms): 236 s on 16 vCPUs (Intel Xeon).", "r²SCAN Fermi sheets at 0 K, with their orbits in a magnetic field, in our DFT code, 2 runs (11 atoms): 22 to 66 s each on 16 vCPUs (Intel Xeon).", "PBEsol Fermi sheets at 295 K, with their orbits in a magnetic field, in our DFT code (11 atoms): 251 s on 16 vCPUs (Intel Xeon).", "PBEsol Fermi sheets at 0 K, with their orbits in a magnetic field, in our DFT code (11 atoms): 15 s on 16 vCPUs (AMD EPYC).", "LAK Fermi sheets at 295 K, with their orbits in a magnetic field, in our DFT code (11 atoms): 138 s on 16 vCPUs (AMD EPYC).", "LAK Fermi sheets at 0 K, with their orbits in a magnetic field, in our DFT code (11 atoms): 23 s on 16 vCPUs (AMD EPYC).", "HSE06 Fermi sheets at 295 K, with their orbits in a magnetic field, in our DFT code (11 atoms): 372 s on 16 vCPUs (Intel Xeon).", "HSE06 Fermi sheets at 0 K, with their orbits in a magnetic field, in our DFT code (11 atoms): 60 s on 16 vCPUs (Intel Xeon).", "r²SCAN with spin–orbit coupling Fermi sheets at 295 K, with their orbits in a magnetic field, in our DFT code, in which at least one calculation stopped for want of memory: 278 s on 16 vCPUs (Intel Xeon).", "r²SCAN with spin–orbit coupling Fermi sheets at 295 K, with their orbits in a magnetic field, in our DFT code (11 atoms): 76 s on 16 vCPUs (Intel Xeon).", "r²SCAN with spin–orbit coupling Fermi sheets at 0 K, with their orbits in a magnetic field, in our DFT code (11 atoms): 82 s on 16 vCPUs (Intel Xeon).", "r²SCAN with spin–orbit coupling Fermi sheets at 295 K, for the sum over their triangles, in our DFT code (11 atoms): 126 s on 16 vCPUs (Intel Xeon)."]}